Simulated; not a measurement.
{"material": "amorphous SiO₂/largely crystalline HfO₂ with an oxide layer of 50% Ag and 50% Sn", "family": "dipole layers between amorphous silica and largely crystalline hafnia", "design": {"dopant": "Ag", "codopant": "Sn", "share": 50}, "added_cations_1e14_per_cm2": {"Ag": 3.63, "Sn": 3.63}, "method": "Learned potentials made this structure. NEP89 quenched the two films, and PET-MAD relaxed them, and then, with every mass set to 25 u, melted the middle of the stack at 5000 K, held it at 3200 K for 4.5 ps, cooled it to 1400 K in 9 ps and then to 100 K, and relaxed it. r²SCAN at 500 eV (PAW, Γ point, dipole correction) then relaxed it for up to 12 steps, towards 0.12 eV/Å. Atoms tagged 0 stayed where the potentials put them, and those tagged 2 moved as one body. The undoped stacks' and crystalline oxides' values were calculated beforehand in the DFT code, with the same PAW files. A threshold shift is the vacuum step of a blank, which is the same stack with a layer of HfO₂, less this stack's.", "check_against_measurements": "This method missed its check: for six elements, differences between mean shifts were 0.32 V off, where 0.25 was allowed and predicting no change gives 0.44. That supports a large change's direction, and not its size. The other quantities are unchecked. No measured shift was compared for Ag. No measured shift was compared for Sn.", "limits": "There is no silicon channel, gate metal or fixed charge, and the layer was put at the interface by hand. The potentials have no explicit long-range electrostatics. PET-MAD's energies favour large dipoles more than r²SCAN's do, so it probably exaggerates differences between layers. The slab's free faces can set its gap. The melt's height is fixed by an assumed volume for each oxide, which the added thickness mostly repeats.", "note": "This is one small glass. Its step scatters from glass to glass by 0.6 to 1.2 V, depending on the layer, so only the mean of many is a prediction. A state's shares are as the DFT code divides it among the atoms, and another division would give other shares.", "zero_of_the_shifts": "The blank only adds HfO₂ to HfO₂, which should shift nothing, yet its vacuum step lies 0.26 ± 0.05 V from that of the stack with no layer, for an unknown cause. So the zero of these shifts is unsure by about that much, and those from the blank were mostly more negative than the measured ones.", "threshold_shift_of_all_cells_V": {"mean": -0.548, "standard_error": 0.089, "cells": 108, "mean_from_the_stack_with_no_layer": -0.274}, "r2SCAN": {"vacuum_step_hafnia_less_silica_eV": -0.022, "slab_gap_eV": 1.44, "highest_filled_state_shares": {"O": 0.54, "Si": 0.0, "Hf": 0.03, "Sn": 0.0, "Ag": 0.43}, "lowest_empty_state_shares": {"O": 0.54, "Si": 0.02, "Hf": 0.04, "Sn": 0.36, "Ag": 0.04}, "threshold_shift_V": -1.673, "largest_force_left_eV_per_angstrom": 1.377, "dopants": {"Ag": {"effective_coordination_number": 4.4, "oxygen_bond_angstrom": 2.518, "share_of_its_oxygens_on_Si": 0.5, "share_of_its_oxygens_on_Hf": 0.69}, "Sn": {"effective_coordination_number": 4.87, "oxygen_bond_angstrom": 2.036, "share_of_its_oxygens_on_Si": 0.53, "share_of_its_oxygens_on_Hf": 0.47}}, "Si_O_Si_bridges": 38, "oxygens_on_one_Si": 20, "O_O_bonds": 0}, "structure_from_the_learned_potentials": {"cell_angstrom": [10.5, 10.5, 29.0], "elements": "O O O O O Si Si O O O O O O O Si O O Si O O O Si Si Si Si O O Si O O O Si O Si O O O O O O O Si O O O Si O Si O O Si Si O O Si O Si O O Si Si O O O Si O Si O O Si O Si O O O O Hf Hf O Hf Hf O O O O O O O O Hf O O Hf Hf O Hf O Hf Hf O O O Hf O Hf Hf O Hf O Hf O O O O Hf O Hf Hf O Hf O Hf O Hf O O O O O O O O O O O O O O O Hf Hf Hf O O Sn Ag O O Ag O Sn O O O Sn O O O O Sn Ag Ag", "tags": "000100001100000111100001011101001111100100100110101111101101001110011110211212212211111222212122211111211222112122121222111211122212112221212112111111111111111111", "positions_angstrom": [[8.595, 2.858, 5.25], [7.49, 2.323, 7.56], [4.572, 2.184, 7.844], [5.922, 7.955, 12.753], [8.938, 7.068, 8.501], [7.246, 3.088, 6.151], [4.482, 1.883, 6.255], [7.182, 4.684, 6.434], [7.483, 3.193, 11.786], [6.188, 1.842, 10.035], [0.291, 10.341, 7.914], [3.583, 8.041, 5.798], [9.866, 8.601, 6.208], [5.073, 6.066, 6.362], [10.054, 2.414, 5.852], [9.829, 4.163, 11.742], [5.39, 9.753, 14.968], [5.108, 1.223, 9.045], [7.808, 5.606, 10.714], [5.875, 2.416, 5.571], [7.478, 7.368, 6.4], [3.532, 6.531, 6.402], [8.811, 2.454, 8.482], [2.526, 7.702, 16.56], [6.568, 6.095, 6.937], [8.733, 3.728, 9.412], [5.535, 10.244, 8.478], [3.879, 6.588, 18.948], [2.935, 6.519, 7.923], [3.51, 4.686, 9.813], [10.207, 0.818, 5.514], [3.209, 9.513, 6.386], [4.172, 5.748, 12.152], [3.823, 9.833, 14.578], [9.323, 6.05, 16.321], [2.291, 6.577, 15.415], [9.009, 1.151, 9.393], [2.65, 5.409, 5.588], [6.499, 6.269, 8.558], [2.444, 3.656, 12.017], [4.184, 0.282, 6.01], [2.167, 3.931, 6.129], [1.168, 5.759, 9.9], [8.343, 9.506, 8.027], [10.048, 2.59, 7.462], [7.706, 6.712, 9.552], [4.868, 3.229, 11.704], [9.527, 10.202, 8.924], [9.98, 7.212, 11.386], [0.786, 3.398, 5.426], [3.765, 4.389, 11.405], [9.296, 0.522, 15.835], [9.924, 9.452, 10.268], [8.968, 2.071, 16.006], [0.995, 6.633, 11.315], [2.064, 4.099, 7.764], [4.203, 9.554, 9.191], [3.836, 0.541, 9.935], [1.741, 9.798, 5.79], [8.46, 4.154, 10.944], [8.673, 8.107, 7.232], [3.147, 9.31, 7.988], [2.163, 7.708, 11.376], [1.056, 7.753, 17.329], [9.0, 8.484, 11.195], [3.262, 2.797, 5.725], [2.335, 5.307, 8.834], [7.632, 8.082, 10.41], [6.18, 1.074, 12.712], [6.169, 2.252, 11.626], [8.628, 9.225, 12.555], [0.245, 10.005, 6.324], [3.989, 2.867, 23.683], [8.262, 0.039, 14.677], [3.108, 0.778, 14.664], [1.548, 2.866, 23.744], [1.061, 1.065, 19.477], [2.697, 4.616, 23.318], [9.197, 8.115, 21.729], [7.384, 7.516, 19.549], [0.109, 6.365, 22.22], [9.238, 9.87, 23.68], [5.343, 6.725, 19.72], [9.266, 7.996, 18.792], [5.362, 3.024, 20.125], [5.689, 10.0, 20.004], [1.011, 5.854, 12.805], [9.237, 2.87, 23.682], [6.796, 2.868, 23.737], [2.696, 1.115, 23.317], [6.477, 1.118, 21.919], [7.786, 5.632, 19.655], [7.943, 4.617, 23.311], [2.319, 0.807, 16.621], [1.548, 9.864, 23.742], [0.11, 2.867, 22.214], [9.2, 1.124, 21.726], [6.492, 3.929, 18.704], [4.852, 1.16, 19.258], [0.39, 0.342, 15.427], [2.915, 2.77, 16.571], [2.641, 7.346, 19.64], [2.696, 8.114, 23.32], [7.581, 7.766, 15.122], [9.719, 4.672, 19.584], [5.359, 6.368, 22.209], [6.473, 4.618, 21.92], [7.944, 8.116, 23.312], [6.44, 1.972, 18.218], [0.716, 3.545, 12.929], [3.949, 1.118, 21.732], [0.124, 9.897, 20.183], [6.797, 6.368, 23.735], [3.99, 9.87, 23.689], [0.505, 6.328, 14.708], [3.948, 8.121, 21.733], [0.879, 8.179, 19.336], [7.946, 1.118, 23.309], [1.225, 1.116, 21.928], [0.112, 9.865, 22.213], [7.156, 7.58, 17.564], [9.183, 8.14, 16.733], [4.135, 0.496, 17.536], [5.359, 2.867, 22.211], [8.477, 3.752, 18.218], [0.325, 4.236, 14.837], [0.08, 2.894, 20.105], [1.223, 4.618, 21.932], [1.55, 6.365, 23.75], [3.992, 6.368, 23.686], [7.827, 4.322, 15.237], [6.798, 9.868, 23.737], [2.83, 2.06, 19.411], [0.166, 6.34, 20.113], [9.194, 4.623, 21.727], [3.946, 4.621, 21.73], [9.238, 6.367, 23.691], [3.852, 7.345, 17.444], [1.225, 8.112, 21.931], [2.26, 3.595, 18.141], [5.358, 9.868, 22.214], [9.526, 3.882, 16.427], [10.273, 8.113, 14.971], [6.475, 8.118, 21.921], [7.154, 6.025, 15.992], [8.038, 0.987, 19.64], [4.507, 8.34, 10.131], [0.459, 4.56, 17.895], [7.009, 2.366, 14.429], [9.033, 10.101, 17.139], [0.493, 10.141, 13.395], [3.537, 5.024, 18.67], [0.487, 1.644, 12.909], [0.802, 1.901, 17.692], [4.112, 7.718, 11.971], [1.77, 10.066, 18.335], [5.944, 5.017, 17.159], [3.434, 9.202, 13.153], [2.892, 9.124, 15.813], [6.973, 9.283, 13.755], [5.63, 9.313, 17.317], [3.046, 1.15, 12.176]]}, "structure_after_r2SCAN": {"cell_angstrom": [10.5, 10.5, 29.0], "elements": "O O O O O Si Si O O O O O O O Si O O Si O O O Si Si Si Si O O Si O O O Si O Si O O O O O O O Si O O O Si O Si O O Si Si O O Si O Si O O Si Si O O O Si O Si O O Si O Si O O O O Hf Hf O Hf Hf O O O O O O O O Hf O O Hf Hf O Hf O Hf Hf O O O Hf O Hf Hf O Hf O Hf O O O O Hf O Hf Hf O Hf O Hf O Hf O O O O O O O O O O O O O O O Hf Hf Hf O O Sn Ag O O Ag O Sn O O O Sn O O O O Sn Ag Ag", "tags": "000100001100000111100001011101001111100100100110101111101101001110011110211212212211111222212122211111211222112122121222111211122212112221212112111111111111111111", "positions_angstrom": [[8.595, 2.858, 5.25], [7.49, 2.323, 7.56], [4.572, 2.184, 7.844], [5.787, 8.313, 12.747], [8.938, 7.068, 8.501], [7.246, 3.088, 6.151], [4.482, 1.883, 6.255], [7.182, 4.684, 6.434], [7.566, 3.18, 11.814], [6.107, 1.947, 10.075], [0.291, 10.341, 7.914], [3.583, 8.041, 5.798], [9.866, 8.601, 6.208], [5.073, 6.066, 6.362], [10.054, 2.414, 5.852], [9.897, 4.209, 11.675], [5.168, 10.17, 14.895], [5.093, 1.255, 9.061], [7.834, 5.616, 10.721], [5.875, 2.416, 5.571], [7.478, 7.368, 6.4], [3.532, 6.531, 6.402], [8.811, 2.454, 8.482], [2.243, 8.241, 16.333], [6.568, 6.095, 6.937], [8.726, 3.732, 9.404], [5.558, 10.28, 8.52], [3.668, 7.202, 18.682], [2.935, 6.519, 7.923], [3.449, 4.701, 9.884], [10.207, 0.818, 5.514], [3.209, 9.513, 6.386], [4.122, 5.961, 12.132], [3.61, 10.303, 14.423], [9.326, 6.67, 15.877], [2.001, 7.033, 15.261], [9.005, 1.147, 9.407], [2.65, 5.409, 5.588], [6.499, 6.269, 8.558], [2.502, 3.707, 12.143], [4.184, 0.282, 6.01], [2.167, 3.931, 6.129], [1.142, 5.864, 9.844], [8.343, 9.506, 8.027], [10.048, 2.59, 7.462], [7.705, 6.712, 9.549], [4.976, 3.483, 11.794], [9.527, 10.202, 8.924], [9.958, 7.289, 11.569], [0.786, 3.398, 5.426], [3.762, 4.532, 11.492], [9.049, 1.152, 15.776], [9.978, 9.394, 10.218], [8.556, 2.648, 15.867], [0.993, 6.71, 11.259], [2.064, 4.099, 7.764], [4.201, 9.58, 9.176], [3.807, 0.562, 9.901], [1.741, 9.798, 5.79], [8.49, 4.161, 10.934], [8.673, 8.107, 7.232], [3.147, 9.31, 7.988], [2.064, 7.879, 11.365], [0.787, 8.386, 17.11], [8.993, 8.536, 11.17], [3.262, 2.797, 5.725], [2.335, 5.307, 8.834], [7.629, 8.076, 10.442], [6.081, 1.188, 12.715], [6.16, 2.389, 11.647], [8.623, 9.556, 12.383], [0.245, 10.005, 6.324], [3.783, 3.531, 23.439], [8.316, 0.548, 14.372], [2.966, 1.283, 14.458], [1.341, 3.531, 23.5], [0.812, 1.734, 19.247], [2.49, 5.28, 23.074], [8.991, 8.78, 21.485], [7.185, 8.168, 19.374], [-0.098, 7.029, 21.975], [9.031, 10.535, 23.435], [5.146, 7.395, 19.401], [9.082, 8.63, 18.594], [5.172, 3.661, 19.866], [5.54, 10.684, 19.693], [1.101, 5.859, 12.673], [9.031, 3.534, 23.438], [6.589, 3.532, 23.492], [2.489, 1.78, 23.073], [6.27, 1.782, 21.674], [7.568, 6.313, 19.494], [7.736, 5.282, 23.066], [2.145, 1.415, 16.425], [1.341, 10.528, 23.498], [-0.096, 3.532, 21.969], [8.993, 1.788, 21.482], [6.224, 4.618, 18.431], [4.638, 1.839, 18.978], [0.12, 0.926, 15.318], [2.618, 3.41, 16.278], [2.461, 8.006, 19.367], [2.49, 8.779, 23.075], [7.56, 8.41, 14.907], [9.494, 5.34, 19.384], [5.152, 7.032, 21.965], [6.266, 5.282, 21.676], [7.737, 8.781, 23.067], [6.132, 2.703, 17.822], [0.708, 3.612, 12.934], [3.743, 1.782, 21.488], [-0.1, 10.561, 19.938], [6.59, 7.033, 23.491], [3.783, 10.534, 23.445], [0.329, 6.703, 14.367], [3.741, 8.786, 21.488], [0.695, 8.841, 19.174], [7.74, 1.782, 23.065], [1.018, 1.781, 21.684], [-0.095, 10.53, 21.968], [7.109, 8.043, 17.318], [9.066, 8.655, 16.604], [3.93, 1.111, 17.268], [5.152, 3.532, 21.966], [8.213, 4.48, 17.989], [0.125, 4.565, 14.638], [-0.104, 3.57, 19.846], [1.016, 5.283, 21.688], [1.343, 7.03, 23.506], [3.786, 7.032, 23.442], [7.64, 4.964, 15.048], [6.591, 10.533, 23.493], [2.612, 2.697, 19.072], [-0.016, 6.986, 19.862], [8.988, 5.288, 21.483], [3.739, 5.286, 21.485], [9.031, 7.031, 23.447], [3.609, 7.922, 17.166], [1.018, 8.776, 21.686], [2.003, 4.248, 17.868], [5.152, 10.533, 21.97], [9.305, 4.458, 16.253], [10.373, 8.702, 14.372], [6.268, 8.783, 21.676], [6.907, 6.67, 15.714], [7.709, 1.615, 19.472], [4.492, 8.347, 10.096], [0.209, 5.21, 17.646], [6.342, 2.934, 14.823], [8.675, 10.615, 16.926], [-0.357, 10.52, 13.492], [3.323, 5.637, 18.426], [0.262, 1.616, 12.642], [0.497, 2.534, 17.434], [3.998, 7.958, 11.967], [1.548, 10.712, 18.11], [5.66, 5.684, 16.865], [3.326, 9.562, 13.01], [2.581, 9.651, 15.584], [6.738, 9.793, 13.609], [5.418, 9.814, 17.282], [2.874, 1.284, 11.9]]}, "run_times": ["melt and quench of 2 cells with the learned potential PET-MAD, 64 runs (162 atoms): 2,588 to 4,811 s each on 4 vCPUs (AMD EPYC, Intel Xeon).", "r²SCAN relaxation, 127 runs (162 atoms): 123 to 1,212 s each on 16 vCPUs (AMD EPYC, Intel Xeon).", "HSE06 single point, 3 runs (162 atoms): 427 to 565 s each on 16 vCPUs (AMD EPYC)."]}